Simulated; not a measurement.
{"material": "Al(001) on Mo₂N(001) (anti-anatase structure)", "family": "metal films on ceramics with which they would react", "design": {"metal": "Al(001)", "substrate": "Mo2N(001)"}, "interface": "Al(001) on Mo₂N(001) (anti-anatase structure)", "metal_structure": "fcc", "model": "A clean film on a clean face, at 0 K. It is strained to a common cell with at least six of its atoms to a layer, and never to a smaller one or a multiple of that, even where the two lattices match, so it usually meets the face at many different sites. The work of adhesion is the work to part them, or twice the metal's surface energy if that is less. The contact angle follows from it by the Young–Dupré equation.", "method": "r²SCAN+rVV10 with PAW at 450 eV, in the DFT code. The learned potential PET-MAD searched for the face's reconstruction and the film's placing, and DFT relaxed the lowest that it found, with the ceramic's lower half held and the film's outer layers rigid. There is no dipole correction. Each material's crystal and surface energy, and an insulator's band edges, were calculated once beforehand, and aren't among this design's timed runs.", "check_against_measurements": {"summary": "This method failed its check. On 45 pairs that would react, changes in the work of adhesion were 1.3 J/m² from those of liquid drops, mostly read at second hand, where 0.45 was allowed and predicting none gives 0.94. Under half of the large changes had the right sign. The drops' works were divided by 0.78, for temperature. A real drop lies on the products of its reaction, while this film lies on the unreacted crystal. The angle was not scored, and the height and any barrier are unchecked.", "properties": {}}, "work_of_adhesion_J_per_m2": 2.39, "work_to_part_J_per_m2": 2.75, "work_to_part_before_sides_relax_J_per_m2": 3.52, "work_to_part_by_PET_MAD_J_per_m2": 2.39, "given_back_as_sides_relax_J_per_m2": {"film": 0.2, "ceramic": 0.56}, "contact_angle_degrees": 0, "metal_surface_energy_J_per_m2": 1.2, "ceramic_surface_energy_mean_of_both_faces_J_per_m2": 2.3, "first_layer_above_highest_ceramic_atom_angstrom": 1.92, "first_layer_to_nearest_ceramic_atom": {"Al–Mo": {"least_angstrom": 2.65, "mean_angstrom": 2.68, "film_atoms": 9, "film_atoms_near_the_least": 9, "near_means_within_angstrom": 0.35}, "Al–N": {"least_angstrom": 2.04, "mean_angstrom": 2.91, "film_atoms": 9, "film_atoms_near_the_least": 2, "near_means_within_angstrom": 0.35}}, "in_the_top_angstrom_of_a_cell_of_the_bare_face": "1 N and 2 Mo", "area_angstrom2": 72.2, "film_principal_strains": [0.0039, 0.0039], "angle_as_laid_between_film_shortest_in_plane_bond_and_face_shortest_repeat_degrees": 0.0, "k_mesh": [3, 3, 1], "crystals": ["Mo₂N is indexed in I41/amd, with a = 4.248 Å, c = 7.903 Å, as DFT relaxed it. It started from the Crystallography Open Database's entry 1541975, which PET-MAD relaxed first."], "structure_relaxed_by_PET_MAD": {"cell_angstrom": [[8.495, 0.0, 0.0], [0.0, 8.495, 0.0], [0.0, 0.0, 29.554]], "elements": ["Mo", "Mo", "Mo", "Mo", "N", "N", "N", "N", "Mo", "Mo", "Mo", "Mo", "Mo", "Mo", "Mo", "Mo", "N", "N", "N", "N", "Mo", "Mo", "Mo", "Mo", "Mo", "Mo", "Mo", "Mo", "N", "N", "N", "N", "Mo", "Mo", "Mo", "Mo", "Mo", "Mo", "Mo", "Mo", "N", "N", "N", "N", "Mo", "Mo", "Mo", "Mo", "Mo", "Mo", "Mo", "Mo", "N", "N", "N", "N", "Mo", "Mo", "Mo", "Mo", "Mo", "Mo", "Mo", "Mo", "N", "N", "N", "N", "Mo", "Mo", "Mo", "Mo", "Al", "Al", "Al", "Al", "Al", "Al", "Al", "Al", "Al", "Al", "Al", "Al", "Al", "Al", "Al", "Al", "Al", "Al", "Al", "Al", "Al", "Al", "Al", "Al", "Al", "Al", "Al", "Al", "Al", "Al", "Al", "Al", "Al", "Al", "Al", "Al"], "positions_angstrom": [[0.012, 0.001, 5.77], [0.012, 4.249, 5.77], [4.26, 0.001, 5.77], [4.26, 4.249, 5.77], [8.495, 2.123, 5.5], [8.495, 6.371, 5.5], [4.247, 2.123, 5.5], [4.247, 6.371, 5.5], [2.124, 2.125, 5.861], [2.124, 6.373, 5.861], [6.371, 2.125, 5.861], [6.371, 6.373, 5.861], [2.127, 8.494, 7.546], [2.127, 4.246, 7.546], [6.375, 8.494, 7.546], [6.375, 4.246, 7.546], [8.495, 8.495, 7.765], [8.495, 4.247, 7.765], [4.247, 8.495, 7.765], [4.247, 4.247, 7.765], [8.489, 2.124, 7.66], [8.489, 6.371, 7.66], [4.241, 2.124, 7.66], [4.241, 6.371, 7.66], [2.124, 2.124, 9.612], [2.124, 6.372, 9.612], [6.372, 2.124, 9.612], [6.372, 6.372, 9.612], [2.124, 0.0, 9.722], [2.124, 4.248, 9.722], [6.372, 0.0, 9.722], [6.372, 4.248, 9.722], [0.0, 0.0, 9.832], [0.0, 4.248, 9.832], [4.248, 0.0, 9.832], [4.248, 4.248, 9.832], [-0.0, 2.118, 11.564], [0.0, 6.37, 11.477], [4.248, 2.128, 11.471], [4.248, 6.358, 11.483], [2.12, 2.107, 11.721], [2.124, 6.359, 11.701], [6.364, 2.108, 11.72], [6.362, 6.36, 11.702], [2.101, 0.005, 11.785], [2.12, 4.234, 11.798], [6.392, 0.004, 11.786], [6.373, 4.235, 11.797], [8.493, -0.02, 13.62], [8.493, 4.255, 13.524], [4.246, -0.009, 13.759], [4.245, 4.219, 13.631], [-0.005, 2.111, 13.747], [-0.004, 6.355, 13.516], [4.243, 2.08, 13.505], [4.245, 6.365, 13.565], [2.103, 2.134, 13.885], [2.145, 6.422, 13.82], [6.391, 2.131, 13.883], [6.348, 6.422, 13.822], [2.101, 8.51, 15.637], [2.091, 4.3, 15.563], [6.391, 8.512, 15.64], [6.399, 4.298, 15.564], [-0.004, 0.091, 15.658], [-0.005, 4.262, 15.57], [4.242, 0.072, 15.852], [4.24, 4.281, 15.682], [8.497, 2.192, 16.078], [8.497, 6.446, 15.555], [4.248, 2.16, 15.594], [4.246, 6.449, 15.721], [12.75, 12.538, 17.661], [12.747, 9.603, 18.022], [12.746, 15.286, 18.382], [9.895, 12.147, 18.024], [9.897, 9.396, 18.058], [10.409, 14.854, 17.356], [15.596, 12.149, 18.026], [15.594, 9.39, 18.058], [15.075, 14.853, 17.348], [14.212, 13.746, 20.008], [14.152, 10.954, 20.007], [14.217, 8.153, 20.094], [11.285, 13.75, 20.008], [11.346, 10.959, 20.007], [11.286, 8.161, 20.091], [8.502, 13.757, 19.84], [8.502, 10.9, 20.127], [8.505, 8.018, 19.979], [12.753, 12.35, 22.06], [12.753, 9.518, 22.06], [12.753, 15.181, 22.06], [9.921, 12.35, 22.06], [9.921, 9.518, 22.06], [9.921, 15.181, 22.06], [15.585, 12.35, 22.06], [15.585, 9.518, 22.06], [15.585, 15.181, 22.06], [14.169, 13.766, 24.054], [14.169, 10.934, 24.054], [14.169, 8.102, 24.054], [11.337, 13.766, 24.054], [11.337, 10.934, 24.054], [11.337, 8.102, 24.054], [8.505, 13.766, 24.054], [8.505, 10.934, 24.054], [8.505, 8.102, 24.054]]}, "structure_relaxed_by_DFT": {"cell_angstrom": [[8.495, 0.0, 0.0], [0.0, 8.495, 0.0], [0.0, 0.0, 29.554]], "elements": ["Mo", "Mo", "Mo", "Mo", "N", "N", "N", "N", "Mo", "Mo", "Mo", "Mo", "Mo", "Mo", "Mo", "Mo", "N", "N", "N", "N", "Mo", "Mo", "Mo", "Mo", "Mo", "Mo", "Mo", "Mo", "N", "N", "N", "N", "Mo", "Mo", "Mo", "Mo", "Mo", "Mo", "Mo", "Mo", "N", "N", "N", "N", "Mo", "Mo", "Mo", "Mo", "Mo", "Mo", "Mo", "Mo", "N", "N", "N", "N", "Mo", "Mo", "Mo", "Mo", "Mo", "Mo", "Mo", "Mo", "N", "N", "N", "N", "Mo", "Mo", "Mo", "Mo", "Al", "Al", "Al", "Al", "Al", "Al", "Al", "Al", "Al", "Al", "Al", "Al", "Al", "Al", "Al", "Al", "Al", "Al", "Al", "Al", "Al", "Al", "Al", "Al", "Al", "Al", "Al", "Al", "Al", "Al", "Al", "Al", "Al", "Al", "Al", "Al"], "positions_angstrom": [[0.012, 0.001, 5.77], [0.012, 4.249, 5.77], [4.26, 0.001, 5.77], [4.26, 4.249, 5.77], [8.495, 2.123, 5.5], [8.495, 6.371, 5.5], [4.247, 2.123, 5.5], [4.247, 6.371, 5.5], [2.124, 2.125, 5.861], [2.124, 6.373, 5.861], [6.371, 2.125, 5.861], [6.371, 6.373, 5.861], [2.127, 8.494, 7.546], [2.127, 4.246, 7.546], [6.375, 8.494, 7.546], [6.375, 4.246, 7.546], [8.495, 8.495, 7.765], [8.495, 4.247, 7.765], [4.247, 8.495, 7.765], [4.247, 4.247, 7.765], [8.489, 2.124, 7.66], [8.489, 6.371, 7.66], [4.241, 2.124, 7.66], [4.241, 6.371, 7.66], [2.124, 2.124, 9.612], [2.124, 6.372, 9.612], [6.372, 2.124, 9.612], [6.372, 6.372, 9.612], [2.124, 0.0, 9.722], [2.124, 4.248, 9.722], [6.372, 0.0, 9.722], [6.372, 4.248, 9.722], [0.0, 0.0, 9.832], [0.0, 4.248, 9.832], [4.248, 0.0, 9.832], [4.248, 4.248, 9.832], [-0.001, 2.143, 11.584], [-0.001, 6.342, 11.445], [4.247, 2.101, 11.472], [4.247, 6.389, 11.48], [2.135, 2.182, 11.738], [2.13, 6.43, 11.706], [6.36, 2.182, 11.739], [6.364, 6.43, 11.706], [2.138, 0.069, 11.793], [2.09, 4.292, 11.791], [6.354, 0.07, 11.793], [6.403, 4.292, 11.791], [8.495, 0.004, 13.587], [8.495, 4.313, 13.513], [4.247, 0.057, 13.736], [4.248, 4.292, 13.776], [-0.0, 2.19, 13.766], [-0.001, 6.419, 13.484], [4.247, 2.195, 13.52], [4.247, 6.426, 13.558], [2.12, 2.211, 13.899], [2.151, 6.469, 13.806], [6.373, 2.211, 13.899], [6.343, 6.468, 13.807], [2.088, 8.568, 15.607], [2.074, 4.389, 15.591], [6.407, 8.568, 15.608], [6.421, 4.388, 15.591], [-0.0, 0.145, 15.589], [0.0, 4.338, 15.528], [4.247, 0.103, 15.818], [4.248, 4.34, 15.863], [8.496, 2.237, 16.03], [8.495, 6.506, 15.548], [4.247, 2.204, 15.616], [4.248, 6.491, 15.695], [12.745, 12.32, 17.834], [12.749, 9.406, 17.971], [12.745, 15.095, 18.361], [9.891, 12.145, 18.044], [9.903, 9.428, 18.047], [10.214, 14.997, 17.596], [15.599, 12.145, 18.044], [15.592, 9.426, 18.048], [15.274, 14.996, 17.593], [14.219, 13.637, 20.002], [14.149, 10.836, 19.98], [14.218, 8.031, 20.027], [11.275, 13.638, 20.002], [11.347, 10.838, 19.978], [11.279, 8.034, 20.027], [8.499, 13.688, 19.873], [8.5, 10.819, 20.096], [8.501, 7.946, 19.894], [12.748, 12.262, 22.058], [12.748, 9.43, 22.058], [12.748, 15.094, 22.058], [9.917, 12.262, 22.058], [9.917, 9.43, 22.058], [9.917, 15.094, 22.058], [15.58, 12.262, 22.058], [15.58, 9.43, 22.058], [15.58, 15.094, 22.058], [14.164, 13.678, 24.053], [14.164, 10.846, 24.053], [14.164, 8.014, 24.053], [11.333, 13.678, 24.053], [11.333, 10.846, 24.053], [11.333, 8.014, 24.053], [8.501, 13.678, 24.053], [8.501, 10.846, 24.053], [8.501, 8.014, 24.053]]}, "work_of_adhesion_is_capped": "The calculated work to part is larger than the metal's own work of cohesion, so the work of adhesion is the latter. The work to part is the interface's, and a margin of under about 0.1 J/m² doesn't settle which would break first.", "notes_on_the_results": {"warnings": ["By PET-MAD's energies of known phases, these two would react, by 0.62 eV an atom. This is their contact before any new phase has grown."]}, "run_times": ["search of a film's placings with PET-MAD (108 atoms): 83 s on 16 vCPUs (AMD EPYC).", "r²SCAN+rVV10 relaxation of a slab, 5 runs (36 to 108 atoms): 51 to 640 s each on 16 vCPUs (AMD EPYC, Intel Xeon)."]}